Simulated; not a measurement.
{"formula": "Co3OF5", "space_group": "P-1", "property": "a calculation that gave no result", "of": {"calculation": "magnetocrystalline anisotropy", "settings": {"functional": "r2SCAN", "self-consistent": false}}, "method": {"name": "magnetocrystalline anisotropy, for the crystal as relaxed in r²SCAN+U (U = 2.3 eV on Co)", "program": "dft"}, "notes": ["The remaining notes are on the crystal's structure and ground state.", "In our tests on five chlorides and bromides, the gap in r²SCAN with a U was up to 1.5 eV too narrow. We have tested no fluoride, whose gap may be several eV too narrow.", "r²SCAN+U can choose the wrong magnetic order, or give one to a crystal that really has none."], "structure": {"cell": {"a": 5.579, "b": 5.625, "c": 7.393, "alpha": 72.1, "beta": 72.54, "gamma": 69.96}, "sites": [["Co", "1a", 0, 0, 0], ["Co", "1b", 0, 0, 0.5], ["Co", "2i", 0.326, 0.327, 0.1728], ["Co", "2i", 0.3706, 0.2989, 0.6667], ["O", "2i", 0.3557, 0.9694, 0.3333], ["F", "2i", 0.0598, 0.6135, 0.6669], ["F", "2i", 0.1076, 0.1065, 0.6998], ["F", "2i", 0.2324, 0.2376, 0.9598], ["F", "2i", 0.3063, 0.6931, 0.003], ["F", "2i", 0.4293, 0.4371, 0.3717]], "relaxed_in": "r²SCAN+U (U = 2.3 eV on Co)", "starting_structure": "a calculated one from the Materials Project"}, "ground_state": {"method": "r²SCAN+U", "program": "dft", "energy_above_hull_meV_per_atom": 43, "magnetic_order": "ferrimagnetic", "kind_of_order_is_decided_in_this_method": false}, "notes_on_the_results": {"notes": ["The anisotropy is not settled, since the spins' response to spin–orbit coupling comes out unstable. An unstable response may be the method's fault, or the calculated collinear order may be no minimum."]}, "run_times": {"this_calculation": ["r²SCAN single point with force-theorem magnetic anisotropy, stopped by an error, 3 runs (18 atoms, 48 k-points, spin-polarised): 75 s to 3.2 min each on 16 vCPUs (AMD EPYC), summing to 6.7 min."]}}